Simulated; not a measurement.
{"formula": "CaAgCl3", "space_group": "C2/m", "property": "effective masses", "method": {"name": "r²SCAN+rVV10 without spin–orbit coupling or phonons, as the bare bands' conductivity masses, averaged over each edge's carriers at 300 K", "program": "The DFT code and BoltzTraP2 26.3.1", "known_error": "We have no test on bands as narrow as its holes', whose masses depend strongly on the functional, and whose real carriers often hop as small polarons, while in our tests the electrons' masses of 12 semiconductors were 8% off HSE06's."}, "notes": ["A carrier's mass is the harmonic mean over directions.", "The distance to the next band is the least at one k-point, among the states within 0.1 eV of the edge.", "Coordinates of k are in the reciprocal axes of the conventional cell.", "The remaining notes are on the crystal's structure and ground state.", "r²SCAN+rVV10 puts Cu's and Ag's filled d levels too high, so such a compound's gap is typically 1 to 2 eV too narrow, and can close."], "structure": {"cell": {"a": 7.129, "b": 12.4, "c": 6.347, "beta": 113.17}, "sites": [["Ag", "4i", 0.0927, 0, 0.252], ["Ca", "4g", 0, 0.3315, 0], ["Cl", "4i", 0.267, 0, 0.7446], ["Cl", "8j", 0.2354, 0.3226, 0.7513]], "relaxed_in": "r²SCAN+rVV10", "starting_structure": "a calculated one from the Alexandria database"}, "values": {"electron_mass_mₑ": 0.61, "electron_masses_by_direction_mₑ": {"at 2° from a": 0.56, "along b": 0.58, "at 2° from the normal to the ab plane": 0.72}, "electron_density_of_states_mass_mₑ": 0.59, "effective_density_of_conduction_states_at_300_K_per_cm3": 1.1e+19, "conduction_bottom_at": "Γ", "distance_to_the_next_conduction_band_eV": 1.94, "hole_mass_mₑ": 8.9, "hole_masses_by_direction_mₑ": {"at 4° from the normal to the ab plane": 4.4, "at 4° from a": 14, "along b": 30}, "hole_density_of_states_mass_mₑ": 15, "effective_density_of_valence_states_at_300_K_per_cm3": 1.5e+21, "valence_top_at": "zone-boundary point k = (0, 0, 0.5)", "distance_to_the_next_valence_band_eV": 0.15}, "ground_state": {"method": "r²SCAN+rVV10", "program": "dft", "energy_above_hull_meV_per_atom": 35, "magnetic_order": "none"}, "run_times": {"this_property": ["r²SCAN+rVV10 single point with band energies, 5 runs (10 atoms, 36 k-points): from 5 s (bands at 320 k-points) to 16 s (bands at 302 k-points) on 16 vCPUs, summing to 48 s.", "r²SCAN+rVV10 single point with band energies (10 atoms, 36 k-points, bands at 1 k-point): 15 s on 4 vCPUs (Intel Xeon).", "BoltzTraP2, band interpolation and Boltzmann transport (10 atoms, 6 bands, 447 irreducible k-points): 7 s on 4 vCPUs (Intel Xeon).", "Together these used 14 vCPU-minutes."]}}